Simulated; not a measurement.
{"formula": "Cs2AgF8", "space_group": "C2/m", "property": "band gap", "method": {"name": "HSE06, without phonons or spin–orbit coupling", "program": "dft", "known_error": "We have no test on such magnets, and in our tests on 44 magnetic insulators of 3d metals HSE06 missed the measured gap by 0.7 eV on average."}, "notes": ["The least direct gap is taken within one spin.", "HSE06's band edges were sought on its k-mesh, at points where the ground state's bands lie at or near their edges, and where its own levels pointed to a narrower gap. So a place that symmetry doesn't fix is usually taken from those bands, and is only rough.", "Coordinates of k are in the reciprocal axes of the conventional cell.", "The remaining notes are on the crystal's structure and ground state.", "r²SCAN can choose the wrong magnetic order, or give one to a crystal that really has none."], "caution": "The crystal's structure or ground state is in some doubt; see the notes after the results.", "values": {"band_gap_eV": 1.62, "gap_type": "indirect, but nearly direct", "valence_top_at": "zone-boundary point k = (1, 0, −0.5)", "conduction_bottom_at": "near k = (0.72, 0, −0.15)", "least_direct_gap_eV": 1.64, "least_direct_gap_at": "zone-boundary point k = (1, 0, −0.5)", "sizes_of_the_largest_moments_within_atomic_spheres_μB": {"F": 0.49}}, "structure": {"cell": {"a": 10.777, "b": 7.439, "c": 5.625, "beta": 105.82}, "sites": [["Cs", "4i", 0.3195, 0, 0.7804], ["Ag", "2a", 0, 0, 0], ["F", "4i", 0.1699, 0, 0.2187], ["F", "4i", 0.4264, 0, 0.356], ["F", "8j", 0.0525, 0.1852, 0.8137]], "relaxed_in": "r²SCAN", "starting_structure": "a calculated one from the Alexandria database"}, "ground_state": {"method": "r²SCAN", "program": "dft", "energy_above_hull_meV_per_atom": 47, "band_gap_eV": 0.71, "magnetic_order": "ferromagnetic", "kind_of_order_is_decided_in_this_method": false}, "notes_on_the_results": {"notes": ["Both edges belong to the minority spin.", "The remaining notes are on the crystal's structure and ground state.", "Started from a learned potential's guess instead, DFT relaxes the crystal into another form, with space group I4/mmm and 18.69 Å³ per atom, which is 35 meV per atom lower.", "Another structure of this formula, one from Alexandria in space group C2/m too but with its atoms arranged differently, lies 35 meV per atom below the crystal.", "The magnetic order is undecided, since the lowest states are too close to rank with confidence.", "The gap depends on the order: in r²SCAN and on the same k-points, another state, with opposed spins and no net moment, has a gap that is 0.13 eV wider."]}, "run_times": {"this_property": ["HSE06 single point with band energies (11 atoms, 36 k-points, bands at 6 k-points, spin-polarised): 35 s on 16 vCPUs (Intel Xeon)."]}}